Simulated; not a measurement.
{"formula": "Bi(SO3)F", "space_group": "P2_1/m", "property": "dielectric response", "method": {"name": "r²SCAN perturbation theory, at 0 K", "program": "dft", "known_error": "In our tests of r²SCAN on salts of Pb or Bi, without spin–orbit coupling, the static permittivity was typically 17% from the measured one and up to 68% (12 crystals), and no electronic permittivity under 10 was compared with a measurement."}, "notes": ["The indices and the reflectance, at normal incidence, hold well below the gap and above the vibrations, and the polarisability is by Clausius and Mossotti's relation. A single permittivity is a mean over directions, and the single index and the reflectance follow from the mean electronic permittivity. The principal indices are listed lowest first, and the birefringence is their spread.", "Tensors have x along a and y in the plane of a and b, and a Born tensor is that of the atom at its site's listed position, with a row for each direction of the field. An element's sites are numbered in the structure's order.", "The listed frequencies are harmonic, at Γ and transverse, with each degenerate set given once. Stability away from Γ wasn't calculated.", "The remaining notes are on the crystal's structure and ground state.", "With spin–orbit coupling a gap in r²SCAN is usually too narrow, so it needn't be nearer the real one than the gap without."], "values": {"static_permittivity": 17.1, "electronic_permittivity": 3.32, "ionic_permittivity": 13.8, "refractive_index": 1.82, "principal_refractive_indices": [1.68, 1.882, 1.895], "birefringence": 0.215, "reflectance_below_the_gap": 0.085, "electronic_polarisability_Å3_per_formula_unit": 10.8, "static_permittivity_tensor": [[8.61, 0, 2.19], [0, 24.4, 0], [2.19, 0, 18.3]], "electronic_permittivity_tensor": [[2.82, 0, 0.01], [0, 3.54, 0], [0.01, 0, 3.59]], "born_charges_e": [{"site": "Bi", "mean": 4.86, "tensor": [[4.24, 0, 0.09], [0, 5.27, 0], [0.42, 0, 5.07]]}, {"site": "S", "mean": 2.87, "tensor": [[1.38, 0, -0.19], [0, 3.26, 0], [-1.34, 0, 3.96]]}, {"site": "O1", "mean": -1.85, "tensor": [[-1.06, 0, 0.34], [0, -0.75, 0], [2.0, 0, -3.73]]}, {"site": "O2", "mean": -2.17, "tensor": [[-0.58, -0.01, -0.16], [-0.41, -3.62, -1.07], [-0.52, -0.6, -2.31]]}, {"site": "F", "mean": -1.54, "tensor": [[-3.4, 0, 0.06], [0, -0.55, 0], [-0.04, 0, -0.68]]}], "infrared_active_frequencies_cm-1": [35, 108, 113, 130, 133, 144, 188, 195, 268, 408, 540, 620, 771, 896, 956], "permittivity_that_each_adds": [0.22, 0.23, 3.79, 0.27, 2.17, 3.93, 0.33, 0.48, 1.46, 0.0, 0.03, 0.09, 0.45, 0.31, 0.04], "other_optical_frequencies_cm-1": [43, 49, 56, 73, 91, 107, 129, 139, 155, 212, 235, 267, 432, 533, 616, 788, 885, 964], "highest_polar_longitudinal_frequency_cm-1": 1040}, "structure": {"cell": {"a": 4.555, "b": 7.05, "c": 6.488, "beta": 89.46}, "sites": [["Bi", "2e", 0.0908, 0.25, 0.1566], ["S", "2e", 0.8598, 0.25, 0.6674], ["O", "2e", 0.1033, 0.25, 0.5039], ["O", "4f", 0.0569, 0.5838, 0.1866], ["F", "2e", 0.6208, 0.25, 0.1953]], "relaxed_in": "r²SCAN", "starting_structure": "a calculated one, made by putting other elements into a structure from the Materials Project or the Crystallography Open Database and relaxing it with the learned potential PET-OMat"}, "ground_state": {"method": "r²SCAN", "program": "dft", "energy_above_hull_meV_per_atom": 105, "magnetic_order": "none"}, "notes_on_the_results": {"notes": ["Of the 13.8 that the ions add to the mean permittivity, 3.93 comes from the vibration at 144 cm⁻¹ (kinetic energy 35% F, 28% O and 28% Bi), 3.79 from that at 113 cm⁻¹ (44% O, 30% S and 16% Bi) and 2.17 from that at 133 cm⁻¹ (53% F, 32% O and 15% Bi). The lowest vibration that adds 0.1 or more is at 35 cm⁻¹ (67% O and 30% F), and adds 0.22. The polar vibrations' mean frequency, weighted by what each adds and taken over inverse squares, is 126 cm⁻¹.", "The lowest optical vibration's kinetic energy is 67% O and 30% F, and the highest one's 79% O and 21% S.", "The structure's symmetry forbids piezoelectricity.", "The remaining notes are on the crystal's structure and ground state.", "Without spin–orbit coupling, a wide gap in r²SCAN of an oxide of Bi is typically within about 10% of the measured edge of absorption."]}, "run_times": {"this_property": ["r²SCAN DFPT Γ-point phonons, permittivity and Born charges with their ground state (12 atoms, 48 k-points, further k-points of its own for the field's response): 35 s on 16 vCPUs (Intel Xeon)."]}}